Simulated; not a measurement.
{"formula": "VMoF6", "space_group": "R-3", "property": "phonon spectrum", "method": {"name": "harmonic phonons by finite displacements in r²SCAN+U", "program": "The DFT code for the forces and phonopy 4.13 for the interpolation, with our own scripts for the force constants and sums", "known_error": "In our tests of r²SCAN on magnetic insulators, mostly with a U, the highest optical frequency at Γ, without any longitudinal shift, was typically 1% from the measured one and at worst 35% (17 crystals), and the entropy, which lacks the spins' part, up to 22% too low (4)."}, "notes": ["The force constants are from frozen waves at 8 distinct wavevectors, on a superlattice that is at least 15 Å across.", "The LO–TO splitting is from Born charges and ε∞ found by perturbation theory with PBEsol+U, on the crystal as relaxed in PBEsol+U, with a U of 4.38 eV on Mo and 2.4 eV on V, so the longitudinal modes and the highest frequency are less sure than the rest.", "The optical frequencies at Γ are without the shift of the longitudinal modes.", "The sums over the modes are given whether or not the crystal survives to each temperature, and leave out anharmonicity, thermal expansion and the spins' part.", "An instability between the calculated wavevectors could be missed, as could a weak one to a uniform strain.", "The Debye temperature is that of a Debye spectrum with the same mean frequency, and can lie far from the usual one, which rests on the sound waves.", "The dispersion's lines are in the reciprocal axes of the conventional cell, and run from Γ up to the wave that doubles the primitive cell. A point with * is interpolated, which is least sure for the lowest branches, and can make a real mode imaginary. At ζ = 0 the longitudinal modes have their shift for that direction.", "Wavevectors q are in the reciprocal axes of the conventional cell.", "The remaining notes are on the crystal's structure and ground state.", "The gap in r²SCAN+U may be too narrow, but a U on Mo or W can also open a gap in a crystal that is really a metal.", "r²SCAN+U can choose the wrong magnetic order, or give one to a crystal that really has none."], "structure": {"cell": {"a": 5.121, "c": 13.947}, "sites": [["V", "3a", 0, 0, 0], ["Mo", "3b", 0, 0, 0.5], ["F", "18f", 0.0134, 0.3718, 0.748]], "relaxed_in": "r²SCAN+U (U = 1 eV on V and 2.7 eV on Mo)", "starting_structure": "a guess, made by putting other elements into another crystal's structure, and relaxing or resizing it with learned potentials"}, "values": {"has_imaginary_modes": false, "highest_frequency_cm-1": 647, "optical_frequencies_at_gamma_cm-1": [132, 132, 176, 176, 216, 238, 242, 242, 246, 254, 289, 289, 396, 400, 400, 462, 462, 491, 494, 494, 603], "highest_longitudinal_frequency_at_gamma_cm-1": 647, "frequencies_at_zone_boundary_cm-1": {"q = (0, 1/2, 1)": [73, 85, 119, 125, 129, 168, 185, 186, 193, 208, 244, 248, 257, 264, 296, 406, 422, 455, 460, 492, 495, 499, 563, 593], "q = (1/2, 0, 1/2)": [101, 114, 121, 124, 148, 153, 158, 172, 202, 209, 243, 248, 299, 321, 344, 353, 365, 392, 432, 438, 520, 524, 605, 630], "q = (0, 0, 3/2)": [110, 110, 117, 117, 146, 159, 192, 192, 199, 199, 221, 227, 317, 317, 336, 368, 368, 368, 439, 439, 523, 523, 613, 641]}, "dispersion_cm-1": {"(ζ, 0, 0)": {"ζ = 0": [0, 0, 0, 132, 132, 176, 182, 217, 238, 242, 246, 247, 254, 289, 289, 396, 400, 404, 462, 462, 491, 494, 603, 639], "ζ = 3/8*": [68, 86, 112, 133, 138, 166, 170, 188, 196, 221, 241, 248, 277, 308, 326, 367, 387, 407, 446, 449, 510, 513, 603, 624], "ζ = 3/4": [61, 102, 125, 128, 149, 165, 172, 187, 194, 216, 222, 246, 280, 312, 327, 365, 378, 422, 436, 469, 494, 524, 603, 625], "ζ = 9/8*": [73, 83, 114, 128, 138, 171, 184, 192, 210, 213, 220, 240, 297, 300, 321, 371, 391, 397, 448, 451, 510, 514, 608, 633], "ζ = 3/2": [73, 85, 119, 125, 129, 168, 185, 186, 193, 208, 244, 248, 257, 264, 296, 406, 422, 455, 460, 492, 495, 499, 563, 593]}, "(ζ, ζ, 0)": {"ζ = 0": [0, 0, 0, 132, 132, 176, 182, 217, 238, 242, 246, 247, 254, 289, 289, 396, 400, 404, 462, 462, 491, 494, 603, 639], "ζ = 1/6*": [43, 80, 86, 132, 139, 173, 177, 194, 206, 221, 244, 248, 270, 307, 327, 368, 380, 413, 446, 465, 494, 511, 603, 629], "ζ = 1/4": [63, 108, 121, 130, 140, 156, 167, 179, 195, 227, 242, 248, 267, 313, 332, 354, 387, 423, 435, 468, 494, 521, 600, 620], "ζ = 1/3*": [84, 108, 115, 136, 137, 151, 170, 174, 192, 227, 237, 249, 264, 298, 308, 373, 411, 434, 438, 473, 495, 518, 594, 607], "ζ = 1/2": [73, 85, 119, 125, 129, 168, 185, 186, 193, 208, 244, 248, 257, 264, 296, 406, 422, 455, 460, 492, 495, 499, 563, 593]}, "(0, 0, ζ)": {"ζ = 0": [0, 0, 0, 132, 132, 176, 176, 222, 238, 242, 242, 254, 258, 289, 289, 396, 400, 400, 462, 462, 494, 494, 603, 647], "ζ = 3/8*": [31, 31, 43, 133, 133, 177, 177, 215, 234, 237, 237, 245, 278, 293, 293, 394, 396, 396, 461, 461, 497, 497, 604, 646], "ζ = 3/4*": [62, 62, 83, 132, 132, 180, 180, 201, 225, 225, 226, 238, 302, 302, 303, 386, 386, 388, 453, 453, 506, 506, 608, 643], "ζ = 9/8*": [91, 91, 119, 127, 127, 182, 185, 185, 210, 210, 220, 231, 312, 312, 325, 374, 374, 376, 443, 443, 518, 518, 612, 641], "ζ = 3/2": [110, 110, 117, 117, 146, 159, 192, 192, 199, 199, 221, 227, 317, 317, 336, 368, 368, 368, 439, 439, 523, 523, 613, 641]}}, "density_of_states": {"bin_width_cm-1": 40, "percent_of_modes": [0, 3, 8, 11, 13, 10, 9, 7, 2, 6, 7, 7, 8, 1, 3, 6, 0]}, "mean_frequency_cm-1": 299, "mean_frequency_by_element_cm-1": {"V": 326, "Mo": 231, "F": 306}, "debye_temperature_of_the_mean_frequency_K": 574, "widest_gap_cm-1": 39, "branch_groups": [{"branches": 22, "range_cm-1": [0, 524], "kinetic_energy_percent": {"F": 74, "Mo": 13, "V": 13}}, {"branches": 2, "range_cm-1": [563, 647], "kinetic_energy_percent": {"F": 87}}], "zero_point_energy_meV_per_atom": 55.7, "vibrational_free_energy_meV_per_atom": {"50 K": 55, "100 K": 54, "200 K": 43, "298 K": 24, "600 K": -73, "1000 K": -258}, "vibrational_entropy_J_per_K_mol_atoms": {"50 K": 1.5, "100 K": 5.7, "200 K": 14.9, "298 K": 22.4, "600 K": 38.0, "1000 K": 50.4}, "isochoric_heat_capacity_J_per_K_mol_atoms": {"50 K": 3.4, "100 K": 9.4, "200 K": 17.0, "298 K": 20.5, "600 K": 23.6, "1000 K": 24.5}, "isochoric_specific_heat_at_298_K_J_per_g_K": 0.629, "mean_on_site_force_constant_N_per_m": {"V": 396, "Mo": 420, "F": 133}, "rms_displacement_along_one_axis_at_298_K_Å": {"V": 0.081, "Mo": 0.081, "F": 0.114}, "rms_displacement_along_one_axis_at_0_K_Å": {"V": 0.039, "Mo": 0.035, "F": 0.064}, "rms_displacement_by_axis_at_298_K_Å": {"V": {"c": 0.079, "perpendicular to c": 0.083}, "Mo": {"c": 0.078, "perpendicular to c": 0.082}, "F": {"c": 0.118, "perpendicular to c": 0.111}}}, "ground_state": {"method": "r²SCAN+U", "program": "dft", "energy_above_hull_meV_per_atom": 0, "magnetic_order": "ferromagnetic"}, "notes_on_the_results": {"notes": ["The zone's boundary is listed only where a wave doubles the cell. The softest mode there has 44% of its kinetic energy on Mo, 36% on F and 21% on V.", "The forces are those of its calculated ferromagnetic order at 0 K."]}, "run_times": {"this_property": ["r²SCAN+U single point (8 atoms, 256 k-points, spin-polarised): 24 s on 4 vCPUs (Intel Xeon).", "r²SCAN+U single point, 90 runs (spin-polarised): from 15 s (8 atoms, 256 k-points) to 3.5 min (32 atoms, 64 k-points) on 16 vCPUs (Intel Xeon), summing to 2.2 h.", "PBEsol+U single point, 5 runs (8 atoms, spin-polarised): from 6 s (4×4×4 k-mesh, light settings) to 13 s (7×7×7 k-mesh) on 4 vCPUs (AMD EPYC), summing to 42 s.", "PBEsol+U search for the lowest filling of the orbitals, 2 runs (8 atoms, 3×3×3 k-mesh, spin-polarised, light settings): 3 to 12 s each on 4 vCPUs (AMD EPYC).", "PBEsol+U relaxation (8 atoms, 98 k-points, spin-polarised, 7 steps): 16 s on 4 vCPUs (AMD EPYC).", "PBEsol+U single point with band energies, 3 runs (8 atoms, 7×7×7 k-mesh, spin-polarised): from 11 s (bands at 22 k-points) to 17 s (bands at 93 k-points) on 4 vCPUs (AMD EPYC), summing to 44 s.", "PBEsol+U DFPT permittivity and Born charges with their ground state (8 atoms, 162 k-points, 648-point k-mesh for the field's response in a reduced basis, 1,944-point k-mesh for the sum of the electric susceptibility, spin-polarised): 2.3 min on 16 vCPUs (AMD EPYC).", "phonopy, phonon spectrum and thermal properties from given force constants (8 atoms): 3 s on 4 vCPUs (Intel Xeon).", "phonopy, phonon density of states from given force constants (8 atoms): 2 s on 4 vCPUs (Intel Xeon).", "phonopy, phonon dispersion from given force constants (8 atoms): 1 s on 4 vCPUs (Intel Xeon).", "Together these used 36 vCPU-hours."]}}